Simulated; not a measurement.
{"title": "SiHCl₃(g) → SiHCl₂* + Cl*, at two neighbouring rebonded atoms at a step's foot (bare Ge and bare Ge) on otherwise H-covered Si(001)-2×1 with rebonded SB steps", "sort": "dissociative adsorption", "process": "epitaxy on Si from the vapour, or its doping, pretreatment or contamination", "equation": "SiHCl₃(g) → SiHCl₂* + Cl*", "surface": "H-covered Si(001)-2×1 with rebonded SB steps: a strip of the top layer, three dimers long, that repeats every eight surface spacings. The steps cross its dimer rows, and the lower terrace's first atoms are bonded to their edges. Each dangling bond bears H, except at the reacting site. The site is two neighbouring rebonded atoms at a step's foot (Ge and Ge), which are bare. What it costs to uncover a site isn't counted. In the equation, * marks a group on the surface.", "molecules": ["trichlorosilane"], "series": [{"series": "dissociative adsorption, as the face changes (reaction: SiHCl₃(g) → SiHCl₂* + Cl*; crystal: Si; cover of the other sites: H; site's atoms: Ge and Ge)", "what_changes": "the face", "here": "(001)-2×1 with rebonded SB steps, at two neighbouring rebonded atoms at a step's foot (bare Ge and bare Ge)"}, {"series": "dissociative adsorption, as the site's atoms change (reaction: SiHCl₃(g) → SiHCl₂* + Cl*; crystal: Si; face: (001)-2×1 with rebonded SB steps; cover of the other sites: H; site: two neighbouring rebonded atoms at a step's foot)", "what_changes": "the site's atoms", "here": "at two neighbouring rebonded atoms at a step's foot (bare Ge and bare Ge)"}, {"series": "dissociative adsorption, as the reaction changes (crystal: Si; face: (001)-2×1 with rebonded SB steps; cover of the other sites: H; at two neighbouring rebonded atoms at a step's foot (bare Ge and bare Ge))", "what_changes": "the reaction", "here": "SiHCl₃(g) → SiHCl₂* + Cl*"}], "method": {"slab": "The slab has 7 atomic layers, and was built at the bulk's r²SCAN+rVV10 lattice constants. Its lowest two layers are held, as is the underside's ending of H. The top's reconstruction and cover were chosen, and weren't tested against others. For this record DFT relaxed all but the 128 held atoms of the slab's 294 (Ge₂Si₂₀₂H₉₀), in a periodic cell of 15.37 by 30.75 Å at 90° (4.73 nm²) that is 25 Å high.", "dft": "Plane-wave PAW DFT in our DFT code, with a cutoff of 510 eV (around which the plane waves fade out), the single k-point (0.25, 0.25), Gaussian smearing of 0.02 eV and a dipole correction. Each gas is one molecule in a box, at the same cutoff. Structures were converged on r²SCAN+rVV10's own forces, to 0.03 eV/Å unless a doubt says otherwise, by our optimiser, in which a learned potential only chooses the next point. Each energy is then a single point with a search for lower electronic states, magnetic ones included. The values in HSE06-D3(BJ), rev-vdW-DF2 and RPBE are such single points on r²SCAN+rVV10's structures, and not those methods' own minima or saddles. RPBE has no dispersion term, so can put a state that dispersion binds, as it does a large adsorbed molecule, far too high.", "search": "Paths were searched with the potential PET-MAD (PET-MAD-S 1.6, learned from r²SCAN without spin), with D3(BJ) added. From 2 choices of reacting atoms it relaxed 112 poses with the bonds half made, tried to climb from 22 of them to saddles, and drove the bonds from 10 other starts, and found 9 paths, repeats included. DFT puts this surface lowest with opposed spins on its two bare atoms, but the potential knows no spin and searched on the closed shell's structure, so a radical's route could have been missed. 2 of the lowest paths were then tried in DFT. The record gives one that runs downhill from the gas if there is one, and otherwise the lowest, preferring those without side reactions. Each saddle has a negative curvature in DFT, and was followed down on both sides. A lower path, or another reaction altogether, may exist. Any barrier between the gas and the path's start wasn't searched for in DFT.", "zero_point_terms": "They are harmonic, from the vibrations of 12 atoms at and around the reacting bonds, with all the others held. Each is for r²SCAN+rVV10's own states, and needn't suit a method whose value is between others."}, "known_errors": ["This sort of step missed our check against measurements. Against 3 measured activation energies of hydrides' and HCl's sticking on Si(001) and Ge(001), with zero-point terms added and the lowest of our mechanisms for each, r²SCAN+rVV10 was off by 0.33 eV on average (98% of their mean size), and too low in each. On the same structures the error was 0.26 eV (77%) in HSE06-D3(BJ), 0.21 eV (62%) in rev-vdW-DF2, 0.19 eV (57%) in RPBE. An apparent activation energy of sticking is only a rough measure of the saddle's energy from the gas.", "In 94 random steps of this kind, a second search with two to four times the tries found a path more than 0.1 eV lower, or one with no barrier, in 6, where barriers averaged 1.0 eV. Six slower ones hadn't ended, and neither search can find a mechanism that wasn't among its routes.", "On our structures, mostly of non-metals, VASP's single points repeated 133 of r²SCAN+rVV10's barriers to 0.008 eV on average (1% of their mean size), and 159 reaction energies to 0.012 eV (1%). A finer k-mesh moved such values by under 0.01 eV on average (under 1%), and by 0.17 eV at most.", "Energies are electronic ones, extrapolated to no smearing, with no zero-point, thermal or entropy terms and no spin–orbit coupling. They hold for this slab and coverage, and the slab's size wasn't varied for this case."], "reacting_bonds": {"site_and_mechanism": "SiHCl₂ goes to a surface Ge atom and Cl to the other", "bonds_to_form": ["Si295–Ge23", "Cl296–Ge24"], "bonds_to_break": ["Si295–Cl296"]}, "outcome": "One saddle was found on the path.", "values": [{"quantity": "barrier", "definition": "The energy of the saddle less that of the adsorbed complex. The path itself starts 0.07 eV above the latter, and no barrier between those two was calculated.", "eV": {"r²SCAN+rVV10": 0.26, "HSE06-D3(BJ)": 0.21, "rev-vdW-DF2": 0.1, "RPBE": 0.18}, "agreement": "The slab's 3 methods with dispersion span 0.16 eV, or 62% of r²SCAN+rVV10's value.", "zero_point_term_to_add_eV": {"r²SCAN+rVV10": -0.02}}, {"quantity": "saddle's energy from the gas", "definition": "The energy of the saddle less that of the reactants apart. It's negative where the saddle lies below the gas's level.", "eV": {"r²SCAN+rVV10": -0.13, "HSE06-D3(BJ)": -0.36, "rev-vdW-DF2": -0.32, "RPBE": 0.43}, "agreement": "The slab's 3 methods with dispersion agree on the sign, and span 0.23 eV, or 177% of r²SCAN+rVV10's value. RPBE, without dispersion, has the opposite sign to r²SCAN+rVV10.", "zero_point_term_to_add_eV": {"r²SCAN+rVV10": -0.02}}, {"quantity": "reverse barrier", "definition": "The energy of the saddle less that of the path's end.", "eV": {"r²SCAN+rVV10": 1.67, "HSE06-D3(BJ)": 1.7, "rev-vdW-DF2": 1.44, "RPBE": 1.53}, "agreement": "The slab's 3 methods with dispersion span 0.26 eV, or 16% of r²SCAN+rVV10's value.", "zero_point_term_to_add_eV": {"r²SCAN+rVV10": -0.03}}, {"quantity": "largest rise", "definition": "Each method's own largest rise from one state to a later one, between the reactants and the products, among the states that it calculated. In r²SCAN+rVV10 it's from the adsorbed complex to the saddle.", "eV": {"r²SCAN+rVV10": 0.26, "HSE06-D3(BJ)": 0.21, "rev-vdW-DF2": 0.1, "RPBE": 0.43}, "agreement": "The slab's 3 methods with dispersion span 0.16 eV, or 62% of r²SCAN+rVV10's value.", "zero_point_term_to_add_eV": {"r²SCAN+rVV10": -0.02}}, {"quantity": "adsorption energy", "definition": "The energy of the adsorbed complex less that of the reactants apart. It's negative where the gas binds, before it reacts. Only places near the reacting sites were searched.", "eV": {"r²SCAN+rVV10": -0.4, "HSE06-D3(BJ)": -0.57, "rev-vdW-DF2": -0.41, "RPBE": 0.25}, "agreement": "The slab's 3 methods with dispersion agree on the sign, and span 0.17 eV, or 42% of r²SCAN+rVV10's value. RPBE, without dispersion, has the opposite sign to r²SCAN+rVV10.", "zero_point_term_to_add_eV": {"r²SCAN+rVV10": 0.01}}, {"quantity": "reaction energy", "definition": "The energy of the path's end less that of the reactants apart. It's negative where the step releases energy. The product is the minimum in which this path ends, and may not be the lowest.", "eV": {"r²SCAN+rVV10": -1.8, "HSE06-D3(BJ)": -2.06, "rev-vdW-DF2": -1.76, "RPBE": -1.1}, "agreement": "The slab's 3 methods with dispersion agree on the sign, and span 0.30 eV, or 17% of r²SCAN+rVV10's value. RPBE, without dispersion, has the same sign as r²SCAN+rVV10.", "zero_point_term_to_add_eV": {"r²SCAN+rVV10": 0.01}}, {"quantity": "reaction energy to the lowest product found", "definition": "The same equation's energy, to the lowest product of a separate search over sites and conformers, which a learned potential proposed and DFT relaxed. No path to that product was calculated. This case's series take this value. Its route or site, before it relaxed: SiHCl₂ goes to a surface Ge atom and Cl to the other. In it Ge23 is bonded to Cl296, Si55, Si54 and Si27; Ge24 is bonded to Si295, Si55, Si56 and Si28; Si295 is bonded to H299, Cl297, Cl298 and Ge24; Cl296 is bonded to Ge23.", "eV": {"r²SCAN+rVV10": -1.97, "HSE06-D3(BJ)": -2.24, "rev-vdW-DF2": -1.92, "RPBE": -1.18}, "agreement": "The slab's 3 methods with dispersion agree on the sign, and span 0.32 eV, or 16% of r²SCAN+rVV10's value. RPBE, without dispersion, has the same sign as r²SCAN+rVV10."}], "rate_constants": {"about": "log₁₀ of rates in s⁻¹ over one saddle at one site, by harmonic transition-state theory. Each takes its method's energies, and r²SCAN+rVV10's quantum vibrations of the atoms that the zero-point terms cover, with those under 50 cm⁻¹ raised to that. The spread is that of the methods with dispersion. It isn't the whole error, since tunnelling, other paths, anharmonic motion and the other atoms' entropy are left out. None is given where a barrier is too low for the theory, or from a molecule that the method binds by under 3kT. They haven't been checked against measurements, and aren't rates of growth or etching.", "tables": [{"of": "From the gas over the saddle. It's for a free site and an ideal gas at 1 Torr, and holds while adsorbed molecules mostly desorb again. None is given where they would mostly fill the site.", "rates": [{"celsius": 400, "log10_per_second": {"r²SCAN+rVV10": 1.7, "HSE06-D3(BJ)": 3.4, "rev-vdW-DF2": 3.1, "RPBE": -2.5}, "spread_in_decades": 1.7}, {"celsius": 600, "log10_per_second": {"r²SCAN+rVV10": 1.7, "HSE06-D3(BJ)": 3.0, "rev-vdW-DF2": 2.8, "RPBE": -1.6}, "spread_in_decades": 1.3}, {"celsius": 800, "log10_per_second": {"r²SCAN+rVV10": 1.7, "HSE06-D3(BJ)": 2.8, "rev-vdW-DF2": 2.6, "RPBE": -0.9}, "spread_in_decades": 1.1}, {"celsius": 1000, "log10_per_second": {"r²SCAN+rVV10": 1.8, "HSE06-D3(BJ)": 2.7, "rev-vdW-DF2": 2.5, "RPBE": -0.5}, "spread_in_decades": 0.9}]}, {"of": "From the adsorbed complex over the saddle. The molecule can desorb instead, so this doesn't rank gases by how readily they react.", "rates": [{"celsius": 400, "log10_per_second": {"r²SCAN+rVV10": 10.0, "HSE06-D3(BJ)": 10.4, "rev-vdW-DF2": 11.3, "RPBE": null}, "spread_in_decades": 1.3}, {"celsius": 600, "log10_per_second": {"r²SCAN+rVV10": 10.5, "HSE06-D3(BJ)": 10.8, "rev-vdW-DF2": 11.4, "RPBE": null}, "spread_in_decades": 0.9}, {"celsius": 800, "log10_per_second": {"r²SCAN+rVV10": 10.7, "HSE06-D3(BJ)": 11.0, "rev-vdW-DF2": 11.5, "RPBE": null}, "spread_in_decades": 0.8}, {"celsius": 1000, "log10_per_second": {"r²SCAN+rVV10": 10.9, "HSE06-D3(BJ)": 11.1, "rev-vdW-DF2": 11.6, "RPBE": null}, "spread_in_decades": 0.7}]}, {"of": "Backwards from the path's end over the saddle.", "rates": [{"celsius": 400, "log10_per_second": {"r²SCAN+rVV10": 0.2, "HSE06-D3(BJ)": 0.0, "rev-vdW-DF2": 1.9, "RPBE": 1.2}, "spread_in_decades": 1.9}, {"celsius": 600, "log10_per_second": {"r²SCAN+rVV10": 3.0, "HSE06-D3(BJ)": 2.9, "rev-vdW-DF2": 4.3, "RPBE": 3.8}, "spread_in_decades": 1.4}, {"celsius": 800, "log10_per_second": {"r²SCAN+rVV10": 4.8, "HSE06-D3(BJ)": 4.7, "rev-vdW-DF2": 5.9, "RPBE": 5.5}, "spread_in_decades": 1.2}, {"celsius": 1000, "log10_per_second": {"r²SCAN+rVV10": 6.0, "HSE06-D3(BJ)": 5.9, "rev-vdW-DF2": 6.9, "RPBE": 6.6}, "spread_in_decades": 1.0}]}]}, "notes": ["HSE06-D3(BJ)'s values are less sure, since the program warned of the saddle (dispersion reference change)."], "states": {"about": "All of these are r²SCAN+rVV10's, unless a key names another method. An atom's number is its place in the cell, and a bonded neighbour is any atom within about 1.3 times the sum of the covalent radii, which at a saddle can be a mere contact. Energies count from the surface before the step, with any arriving gas far away. An imaginary wavenumber is from DFT's curvature along a direction that the optimiser's model gave, so its size is a lower limit. Stiff vibrations are the harmonic ones above 1300 cm⁻¹, of the atoms around the reacting bonds alone. Bader's charges are left out where their basins were doubtful, and on a slab with covalent bonds between like atoms, where their signs can mislead. Löwdin's are on another scale, and are too positive by the electrons that their orbitals miss, as their mean shows. Atoms' moments are Hirshfeld's. A slab's gap and edges are those of the whole thin slab at its k-points, surface states and underside included, so they aren't the material's own. Those points omit Γ, so they can overstate even the slab's gap, and serve only to compare states. Where a molecule has no bound empty level, its LUMO is a state of its box. The dipole is the whole cell's, and is positive where its positive end is on top.", "in_order": [{"state": "the surface before the step", "is": "a minimum", "bonded_neighbours_Å": {"Ge23": "Si55 2.43, Si54 2.44, Si27 2.58", "Ge24": "Si55 2.43, Si56 2.44, Si28 2.58"}, "loewdin_charges_e": {"Ge23": -0.03, "Ge24": -0.03, "mean of all atoms": 0.04}, "moments_muB": {"cell": 0.0, "Ge23": 0.52, "Ge24": -0.52}, "gap_eV": {"r²SCAN+rVV10": 1.04, "HSE06-D3(BJ)": 1.38}, "band_edges_from_the_vacuum_eV": {"r²SCAN+rVV10": {"highest_filled": -5.06, "lowest_empty": -4.02}, "HSE06-D3(BJ)": {"highest_filled": -5.23, "lowest_empty": -3.85}}, "dipole_e_Å": 0.46}, {"state": "the arriving gas", "is": "a molecule of SiHCl₃", "lengths_Å": {"Si295–Cl296": 2.03}, "stiff_vibrations_per_cm": [2303], "bonded_neighbours_Å": {"Si295": "H299 1.47, Cl298 2.03, Cl296 2.03, Cl297 2.03", "Cl296": "Si295 2.03"}, "loewdin_charges_e": {"Si295": 1.09, "Cl296": -0.22, "mean of all atoms": 0.07}, "homo_lumo_gap_eV": {"r²SCAN+rVV10": 7.45, "HSE06-D3(BJ)": 8.21}}, {"state": "the adsorbed complex", "is": "a minimum off the path, the lowest that was found with the gas whole, which may lie at another site", "energy_eV": -0.4, "lengths_Å": {"Si295–Cl296": 2.03, "Si295–Ge23": 3.74, "Cl298–Ge23": 3.73}, "stiff_vibrations_per_cm": [2274], "bonded_neighbours_Å": {"Ge23": "Si55 2.42, Si54 2.43, Si27 2.57", "Si295": "H299 1.47, Cl297 2.03, Cl296 2.03, Cl298 2.04", "Cl296": "Si295 2.03", "Cl298": "Si295 2.04"}, "loewdin_charges_e": {"Ge23": -0.04, "Si295": 1.05, "Cl296": -0.2, "Cl298": -0.21, "mean of all atoms": 0.04}, "moments_muB": {"cell": 0.0, "Ge24": -0.49, "Ge23": 0.46}, "gap_eV": {"r²SCAN+rVV10": 0.98, "HSE06-D3(BJ)": 1.31}, "dipole_e_Å": 0.39}, {"state": "the path's start", "is": "a minimum", "energy_eV": -0.32, "lengths_Å": {"Si295–Ge23": 4.04, "Cl296–Ge24": 2.97, "Si295–Cl296": 2.06}}, {"state": "the saddle", "is": "a saddle", "energy_eV": -0.13, "lengths_Å": {"Si295–Ge23": 2.86, "Cl296–Ge24": 2.78, "Si295–Cl296": 2.13}, "angles_deg": {"Cl296–Si295–Ge23": 87, "Si295–Cl296–Ge24": 113}, "imaginary_wavenumber_per_cm": 77, "stiff_vibrations_per_cm": [2189], "bonded_neighbours_Å": {"Ge23": "Si55 2.46, Si54 2.50, Si27 2.62, Si295 2.86", "Ge24": "Si55 2.40, Si56 2.43, Si28 2.56, Cl296 2.78", "Si295": "H299 1.48, Cl298 2.05, Cl297 2.09, Cl296 2.13, Ge23 2.86", "Cl296": "Si295 2.13, Ge24 2.78"}, "loewdin_charges_e": {"Ge23": -0.17, "Ge24": 0.19, "Si295": 0.96, "Cl296": -0.16, "mean of all atoms": 0.04}, "gap_eV": {"r²SCAN+rVV10": 1.2, "HSE06-D3(BJ)": 1.58}, "dipole_e_Å": 0.15}, {"state": "the path's end", "is": "a minimum", "energy_eV": -1.8, "lengths_Å": {"Si295–Ge23": 2.38, "Cl296–Ge24": 2.19, "Si295–Cl296": 4.6}, "stiff_vibrations_per_cm": [2211], "bonded_neighbours_Å": {"Ge23": "Si295 2.38, Si55 2.42, Si54 2.45, Si27 2.56", "Ge24": "Cl296 2.19, Si56 2.43, Si55 2.44, Si28 2.56", "Si295": "H299 1.48, Cl297 2.04, Cl298 2.06, Ge23 2.38", "Cl296": "Ge24 2.19"}, "loewdin_charges_e": {"Ge23": -0.1, "Ge24": 0.27, "Si295": 0.82, "Cl296": -0.27, "mean of all atoms": 0.04}, "gap_eV": {"r²SCAN+rVV10": 1.42, "HSE06-D3(BJ)": 1.85}, "dipole_e_Å": 0.09}]}, "structures": {"about": "Positions in Å of the reacting groups and the atoms that hold them, with the vacuum along +z. The slab is periodic in its plane, so two bonded atoms may be printed a cell apart. The minima and saddles are r²SCAN+rVV10's.", "the path's start": "Ge23 7.67 10.49 14.17; Ge24 11.45 10.71 13.41; Si27 7.75 13.11 13.64; Si28 11.46 13.26 13.54; Si54 5.82 9.88 12.59; Si55 9.41 9.80 12.53; Si56 13.52 9.83 12.53; Si295 10.18 8.38 16.53; Cl296 11.05 10.23 16.31; Cl297 11.53 7.20 17.48; Cl298 8.52 8.54 17.67; H299 9.87 7.85 15.19", "the saddle": "Ge23 7.75 10.55 14.04; Ge24 11.43 10.70 13.45; Si27 7.75 13.14 13.62; Si28 11.46 13.25 13.55; Si54 5.82 9.87 12.61; Si55 9.46 9.82 12.42; Si56 13.52 9.82 12.57; Si295 8.84 8.76 15.99; Cl296 10.57 10.01 16.00; Cl297 9.65 7.20 17.12; Cl298 7.38 9.42 17.26; H299 8.58 8.00 14.75", "the path's end": "Ge23 7.69 10.62 13.79; Ge24 11.55 10.65 13.72; Si27 7.75 13.17 13.59; Si28 11.48 13.20 13.58; Si54 5.73 9.88 12.52; Si55 9.60 9.80 12.54; Si56 13.52 9.86 12.52; Si295 7.11 9.73 15.92; Cl296 11.70 9.94 15.78; Cl297 8.59 8.87 17.03; Cl298 6.25 11.27 16.98; H299 6.07 8.69 15.74"}, "run_times": ["relaxations with the learned potential PET-MAD and D3(BJ) (294 atoms): 78 s on 8 vCPUs (AMD EPYC).", "r²SCAN+rVV10 relaxation in our DFT code, with the learned potential PET-MAD choosing the steps, 3 runs (294 atoms): 285 to 1,421 s each on 16 vCPUs (AMD EPYC, Intel Xeon).", "a run of our DFT code that needed more memory, 5 runs (294 to 299 atoms): 224 to 692 s each on 16 vCPUs (AMD EPYC, AMD EPYC 9755, Intel Xeon).", "r²SCAN+rVV10 single point in our DFT code, with a search for lower electronic states, 13 runs (294 to 299 atoms): 235 to 646 s each on 32 vCPUs (AMD EPYC, Intel Xeon, Intel Xeon 6975P-C).", "search for the step's paths with the learned potential PET-MAD and D3(BJ) (299 atoms): 5,962 s on 16 vCPUs (AMD EPYC).", "r²SCAN+rVV10 relaxation of a molecule in our DFT code, with the learned potential PET-MAD choosing the steps (5 atoms): 15 s on 8 vCPUs (AMD EPYC).", "r²SCAN+rVV10 single point of a molecule in our DFT code, with a search for lower electronic states (5 atoms): 18 s on 8 vCPUs (AMD EPYC).", "r²SCAN+rVV10 search for saddles and their ends in our DFT code, with the learned potential PET-MAD choosing the steps (299 atoms): 2,100 s on 32 vCPUs (AMD EPYC).", "r²SCAN+rVV10 relaxation in our DFT code, with the learned potential PET-MAD choosing the steps, 7 runs (299 atoms): 291 to 848 s each on 32 vCPUs (AMD EPYC).", "search for the lowest product with the learned potential PET-MAD and D3(BJ) (299 atoms): 720 s on 16 vCPUs (Intel Xeon).", "rev-vdW-DF2 single point in our DFT code, with a search for lower electronic states, 2 runs (294 to 299 atoms): 208 to 312 s each on 32 vCPUs (AMD EPYC, Intel Xeon 6975P-C).", "RPBE single point in our DFT code, with a search for lower electronic states, 2 runs (294 to 299 atoms): 456 to 618 s each on 16 vCPUs (AMD EPYC, AMD EPYC 9755).", "HSE06-D3(BJ) single point in our DFT code, with a search for lower electronic states (299 atoms): 57 s on one H100.", "ωB97M-V single point in our DFT code, with a search for lower electronic states (299 atoms): 256 s on one H100.", "rev-vdW-DF2 single point of a molecule in our DFT code, with a search for lower electronic states (5 atoms): 12 s on 8 vCPUs (AMD EPYC).", "RPBE single point of a molecule in our DFT code, with a search for lower electronic states (5 atoms): 7 s on 8 vCPUs (AMD EPYC).", "HSE06-D3(BJ) single point of a molecule in our DFT code, with a search for lower electronic states (5 atoms): 16 s on 8 vCPUs (AMD EPYC).", "HSE06-D3(BJ) single point in our DFT code, with a search for lower electronic states (294 atoms): 45 s on one H200.", "rev-vdW-DF2 single points on 3 structures in our DFT code, with a search for lower electronic states (299 atoms): 1,032 s on 32 vCPUs (AMD EPYC).", "RPBE single points on 3 structures in our DFT code, with a search for lower electronic states (299 atoms): 641 s on 32 vCPUs (Intel Xeon).", "HSE06-D3(BJ) single points on 3 structures in our DFT code, with a search for lower electronic states (299 atoms): 145 s on one H200.", "r²SCAN+rVV10 force constants by finite differences in our DFT code (299 atoms): 10,295 s on 32 vCPUs (Intel Xeon).", "r²SCAN+rVV10 force constants by finite differences in our DFT code, 3 runs (294 to 299 atoms): 3,025 to 15,095 s each on 16 vCPUs (AMD EPYC, Intel Xeon).", "r²SCAN+rVV10 force constants by finite differences in our DFT code (5 atoms): 65 s on 8 vCPUs (AMD EPYC)."]}